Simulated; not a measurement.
{"property": "XPS core-level shifts at a defect", "host": "β-Si₃N₄", "formula": "Si3N4", "space_group": "P6_3/m", "defect": "Al on a site of Si next to Si on a site of N", "symbol": "Al_Si–Si_N(+2)", "charge": 2, "series": ["Core-level shifts of Al in β-Si₃N₄", "Core-level shifts of the host's atoms around a guest on a site of Si next to Si on a site of N in β-Si₃N₄"], "method": "Every value is calculated by DFT, and not measured, in the plane-wave PAW program VASP 6.6.1. The cell has 168 sites, on a lattice from r²SCAN in our DFT code, with one mean-value k-point, a cutoff of 410 eV and the PAW files Al_GW, N and Si_GW. The start is the lowest state of this charge in an earlier search of many sites, shapes and spins, in r²SCAN and HSE06. Its relaxation is in the meta-GGA r²SCAN, as a closed shell. That state's bonds, charges and core levels are used to choose at most three atoms, within 5.5 Å of the defect. On that structure, r²SCAN, the screened hybrid HSE06 and the GGA PBEsol give each one's binding energy as the difference of two total energies (ΔSCF), without and with a whole core hole. Its electron leaves the cell, the valence electrons relax, and the atoms and the other core electrons are held. The hole has no spin, and there is no spin–orbit coupling. Such an energy holds a constant of the PAW file, so only its shift is given, from a reference in the same supercell. Our own code aligns each cell with the perfect one by its far atoms' core levels, and takes out the potential of a charged defect's images, as Kumagai and Oba's point charges (Phys. Rev. B 89, 195205) in the crystal's calculated static permittivity. Bader charges are from critic2, with the smooth valence density summed in the whole density's basins, so they can differ from all-electron ones. The warm-ups start from neutral atoms' density, which in a charged cell draws a harmless warning from VASP's mixer (BRMIX).", "definitions": "A positive shift is to a higher binding energy. It's that between two peaks of one sample, with one Fermi level, in the limit of few defects. A defect that moves the Fermi level also moves all the peaks together, which isn't counted. A charged defect's own potential is counted, with no screening by free carriers or by a nearby defect of the other sign. The initial-state part is from the Kohn–Sham core level in the ground state, and the screening part is the rest, which is negative where the electrons screen the hole better than at the reference. The final state is the one that an SCF with a closed shell reached, and there are no satellites, widths or intensities. Few atoms lie beside a dilute defect, so a shift doesn't show that its peak could be seen. A small v is a vacancy.", "lab_check": "This method missed its lab check, whose mark was a mean miss of 25%. On 36 shifts of a host's atom with one or two known bonds changed, r²SCAN's mean miss was 0.63 eV, or 56% of the measured shifts' mean size (59% in HSE06 and 52% in PBEsol). Of the 34 that were measured at 0.3 eV or more, it gave 33 the right sign and 1 almost no shift, but it gave the smaller shift of Si–H in silicon the wrong sign. All are lines of O, C, Si, Ge or As, so no metal's line was checked, and none was measured at a lone defect in a bulk crystal. They are of the same bond at a surface, at an interface or in a film, where its strain, screening and charge differ. Our shift was too large in 13 of the 14 where our defect was charged (mostly O–H), and too small in 15 of the 22 where it was neutral. On 6 shifts between two forms of a guest, mostly in heavily doped or implanted samples, r²SCAN's mean miss was 2.55 eV (89%), with every sign right. Most of that miss is from two shifts in SiO₂ between forms of opposite charge, which it made about 2.5 times too large.", "known_error": "In our tests in r²SCAN, a cell about twice as large moved 35 shifts at 16 charged defects by a mean 0.02 eV (1.5% of their mean size) and at most 0.08, and 12 shifts at 6 neutral ones by a mean 0.04 eV (6%) and at most 0.15, at a deep defect in silicon. A cutoff of 600 eV with harder PAW files for the light elements moved 20 shifts by a mean 0.01 eV (0.7%). Like atoms' core levels in the perfect cells differ by up to 0.04 eV, and mostly by under 0.01, so a shift of under 0.1 eV means little. Searching 61 defects again, with three times the random moves, found a lower state at 7 of their 183 stable charges (4%).", "notes": ["In our tests on a few gas molecules, the frozen core of this PAW file for Al put two Al 2p shifts a mean 0.15 eV (12%) off all-electron ΔSCF's in PySCF.", "In our tests on a few gas molecules, the frozen core of this PAW file for Si made Si 2p shifts about 10% larger than all-electron ΔSCF's in PySCF with bonds to F or Cl, and about 20% with bonds to O."], "lines": [{"line": "Al 2p", "atom": "Al1", "which": "the defect's own Al", "neighbours_in_r²SCAN": "4 N at 1.80 to 2.07 Å", "Bader_charge_in_r²SCAN_e": 2.39, "against": "the line of Al_Si(-1) in the same crystal", "shift_eV": {"r²SCAN": 3.14, "HSE06": 3.23, "PBEsol": 3.0}, "agreement_between_methods": "The three methods agree on the sign. They span 0.23 eV, or 7% of their mean size.", "parts_in_r²SCAN_eV": {"initial_state": 3.34, "screening": -0.2}, "alignment_and_images_included_in_r²SCAN_eV": 1.34, "reference_sites_in_r²SCAN": [{"neighbours": "4 N at 1.83 Å", "Bader_charge_e": 2.42}]}, {"line": "Si 2p", "atom": "Si2", "which": "part of the defect itself, on no site of Si's own or sharing one", "neighbours_in_r²SCAN": "2 N at 1.92 to 1.98 Å and 2 Si at 2.25 to 2.33 Å", "Bader_charge_in_r²SCAN_e": 0.65, "against": "the line of Si in the perfect crystal", "agreement_between_methods": "The three methods agree on the sign. They span 0.20 eV, or 71% of their mean size.", "parts_in_r²SCAN_eV": {"initial_state": 0.89, "screening": -0.71}, "alignment_and_images_included_in_r²SCAN_eV": 0.91, "reference_sites_in_r²SCAN": [{"neighbours": "4 N at 1.73 to 1.74 Å", "Bader_charge_e": 3.08}]}, {"line": "N 1s", "atom": "N5", "which": "the N whose bonds the defect changes most, or one of several such, which is on or near a site of its own, 1.8 Å from the nearest part of the defect", "neighbours_in_r²SCAN": "2 Si at 1.72 to 1.73 Å and 1 Al at 1.81 Å", "Bader_charge_in_r²SCAN_e": -2.28, "against": "the line of N on the same kind of site in the perfect crystal", "shift_eV": {"r²SCAN": 0.57, "HSE06": 0.6, "PBEsol": 0.58}, "shift_from_the_mean_line_of_all_its_sites_eV": {"r²SCAN": 0.67, "HSE06": 0.7, "PBEsol": 0.67}, "agreement_between_methods": "The three methods agree on the sign. They span 0.03 eV, or 5% of their mean size.", "parts_in_r²SCAN_eV": {"initial_state": 0.88, "screening": -0.31}, "alignment_and_images_included_in_r²SCAN_eV": 0.9, "reference_sites_in_r²SCAN": [{"is_this_atom's": true, "share": 0.75, "neighbours": "3 Si at 1.73 to 1.74 Å", "Bader_charge_e": -2.31, "shift_from_the_mean_eV": 0.1}, {"share": 0.25, "neighbours": "3 Si at 1.73 Å", "Bader_charge_e": -2.31, "shift_from_the_mean_eV": -0.3}]}], "structure_in_r²SCAN": {"shape": "One Al lies between the sites, with 4 N at 1.80 to 2.07 Å. One Si lies 0.85 Å from a 3-fold site of N, with 2 N at 1.92 to 1.98 Å and 2 Si at 2.25 to 2.33 Å. A 4-fold site of Si is empty, 1.34 Å from the Al and 1.51 Å from the Si. Those two atoms are 2.78 Å apart. The site of N that holds Si is of kind 2 of 2, which has 3 Si at 1.73 Å in the perfect crystal.", "largest_force_eV_per_Å": 0.02, "triplet_above_the_closed_shell_at_this_structure_and_k_point_eV": 2.26, "nearest_and_most_shifted_atoms": {"columns": "atom, x, y and z (Å from the defect's middle), Bader charge (e), and initial-state shift (eV; Al 2p, N 1s and Si 2p) from its own site in the perfect crystal, or for one of the defect's own atoms from its reference", "rows": ["Al1 -1.106 0.739 -0.303 +2.39 +3.34", "Si2 1.125 -0.700 0.515 +0.65 +0.89", "N3 0.043 0.803 1.205 -2.34 +2.26", "N4 -0.071 0.971 -1.752 -2.29 +0.43", "N5 -1.591 -0.999 -0.212 -2.28 +0.88", "N6 1.364 -1.091 2.379 -2.32 +2.93", "N7 -1.116 2.805 -0.209 -2.35 +2.25", "Si8 3.200 -0.180 -0.170 +2.83 +0.42", "Si9 1.056 -2.922 -0.182 +2.57 +0.68", "Si10 -0.157 2.673 -1.772 +3.07 +0.96", "Si11 -0.099 -0.055 2.735 +3.07 +1.61", "Si12 -0.126 2.630 1.273 +3.06 +1.69", "Si13 -0.026 -0.050 -3.110 +3.09 +0.58", "Si14 3.054 -0.356 2.664 +3.07 +1.34", "N15 3.957 -0.771 1.264 -2.30 +0.89", "Si16 -2.276 -1.593 -1.687 +3.08 +0.65", "Si17 1.151 -2.910 2.675 +3.07 +1.22", "N18 -1.049 3.005 2.671 -2.30 +1.18"]}, "references": {"Al_Si(-1)": "One Al lies on a 4-fold site of Si, with 4 N at 1.83 Å."}, "primitive_cell_Å": ["0.0000 0.0000 -2.9061", "3.8027 -6.5865 0.0000", "-7.6055 0.0000 0.0000"], "supercell_matrix": [[0, 2, 1], [0, 1, -1], [-4, -1, 0]], "nearest_image_Å": 13.2}, "run_times": ["r²SCAN relaxation in VASP, with core levels and a triplet's single point, 2 runs (168 atoms): 352 to 612 s each on 16 vCPUs (AMD EPYC).", "r²SCAN relaxation of the perfect cell in VASP, with core levels and Bader charges (168 atoms): 447 s on 16 vCPUs (AMD EPYC).", "r²SCAN single point in VASP, and its Bader charges in critic2, 3 runs (168 atoms): 245 to 274 s each on 16 vCPUs (AMD EPYC, Intel Xeon).", "r²SCAN single points without a core hole and with each, in VASP, from a semilocal warm-up, 4 runs (168 atoms): 382 to 934 s each on 16 vCPUs (AMD EPYC).", "HSE06 single point without a core hole, in VASP, from a semilocal warm-up, 3 runs (168 atoms): 680 to 698 s each on 16 vCPUs (AMD EPYC, Intel Xeon).", "HSE06 single point with a core hole, in VASP, from a semilocal warm-up, 7 runs (168 atoms): 663 to 933 s each on 16 vCPUs (AMD EPYC, Intel Xeon).", "PBEsol single points without a core hole and with each, in VASP, from a semilocal warm-up, 4 runs (168 atoms): 148 to 430 s each on 16 vCPUs (AMD EPYC, Intel Xeon).", "PBEsol single point without a core hole, in VASP, from a semilocal warm-up (168 atoms): 168 s on 16 vCPUs (AMD EPYC)."]}